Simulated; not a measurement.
{"formula": "Sr2MnPt3As4", "space_group": "P-4m2", "property": "magnetocrystalline anisotropy and orbital moments", "method": {"name": "r²SCAN with spin–orbit coupling, in the projected form, by second variation, summed by tetrahedra", "program": "dft", "known_error": "On 20 ferromagnetic metals in our tests, given their measured structures and orders, it had the measured easy direction for 16 and the anisotropy constant within a factor of two for 10, but another order can reverse its sign. r²SCAN has no unique form for spins that can tilt. On 60 random magnets with small cells, in the DFT code but with smearing, older PAW data and coarser k-meshes, the spin–orbit part in its multicollinear form, which we trust less, differed from the projected form's by a median of 21%, and had the other sign for 6. In the projected form, second variation came within 10% of self-consistent runs for 56 of the 58 of those that had both."}, "notes": ["The anisotropy is for 0 K, and includes the dipolar energy. We haven't tested the orbital moments against measurements.", "An element's sites are numbered as they come in the structure.", "The remaining notes are on the crystal's structure and ground state.", "r²SCAN can give a metal moments that are too large, or that the real one lacks, and can choose the wrong order."], "caution": "Some of these results are doubtful; see the notes after them.", "structure": {"cell": {"a": 4.427, "c": 10.276}, "sites": [["Sr", "2g", 0, 0.5, 0.2565], ["Mn", "1a", 0, 0, 0], ["Pt", "1b", 0.5, 0.5, 0], ["Pt", "2g", 0, 0.5, 0.6165], ["As", "1c", 0.5, 0.5, 0.5], ["As", "1d", 0, 0, 0.5], ["As", "2g", 0, 0.5, 0.8641]], "relaxed_in": "r²SCAN", "starting_structure": "a calculated one from the Alexandria database"}, "values": {"anisotropy_constant_MJ_per_m3": 0.0061, "anisotropy_energy_meV_per_magnetic_atom": 0.0077, "easy_axis": "c", "direction_is_clear_of_the_k_point_error": false, "spin_magnetisation_T": 0.25, "orbital_moments_μB": {"spins along c": {"Mn": 0.0, "Pt1": 0.01, "As1": -0.007, "As3": -0.004}, "spins along a": {"Mn": 0.022, "Pt1": -0.002, "As1": -0.004, "As3": 0.002}}}, "ground_state": {"method": "r²SCAN", "program": "dft", "energy_above_hull_meV_per_atom": 82, "magnetic_order": "ferromagnetic", "kind_of_order_is_decided_in_this_method": false}, "notes_on_the_results": {"notes": ["Spin–orbit coupling is added to the collinear state by second variation. In r²SCAN the spin moments within atomic spheres are Mn 4.05, Pt1 0.05, As3 −0.05 μB.", "The easy axis comes out as c. Spins at right angles to it, along a, cost 0.008 meV per magnetic atom more, so K = 0.006 MJ/m³, to within about 0.179 from the k-points and how they are summed. K is too near its error, so which direction is easier isn't settled.", "In meV per magnetic atom, the energy along a less that along c is made of +0.187 from spin–orbit coupling in second variation with smearing, −0.138 from removing the smearing and −0.041 from the dipolar fields between the atoms (without a sample's shape). Half the change in each element's spin–orbit energy is Sr +0.012, Mn +0.010, Pt +0.132, As −0.162. That splits what two elements cause together equally between them, and would add up to the first part if second order were exact. Here the shares add up to −0.008, which is far from it, so they are at best a rough guide to which element causes the anisotropy.", "Orbital moments are means over a site's atoms, projected on orthogonalised (Löwdin) atomic orbitals, in second variation, and positive where parallel to the atom's spin.", "The anisotropy field 2|K|/M would be 0.062 T and the hardness 0.35, but no field, magnetic hardness or energy product is given as a value, since K's sign isn't settled.", "The elements' parts nearly cancel, so second variation may be far off a self-consistent result.", "The dipolar part is summed over the spin density of the run without spin–orbit coupling. It leaves out each atom's field on itself, taking an atom to be all the points that lie nearest to it. With touching spheres as the atoms, it would be −0.036 meV per magnetic atom, in place of −0.041.", "In its projected form, r²SCAN sees the spin density only along the direction that is being tested, so a tilt of the spins away from that direction has no exchange field.", "By the DFT code's own check, second variation's spin–orbit part may be off even in sign, through terms of higher order in the coupling or too coarse a k-mesh.", "The finest k-mesh has 5,832 points. The directions' energies are summed on it by tetrahedra, which have no smearing but converge more slowly with the k-mesh. The density, the spin and orbital moments and the elements' shares have a Gaussian smearing of 0.1 eV. The PAW data and the cutoff, of 627 eV, are the defaults of the DFT code.", "The remaining notes are on the crystal's structure and ground state.", "The magnetic order is undecided, since the lowest states are too close to rank with confidence."]}, "run_times": {"this_property": ["r²SCAN single point (10 atoms, 216 k-points, spin-polarised): 81 s on 4 vCPUs (Intel Xeon).", "NumPy and SciPy, dipolar sum over the spin density: 14 s on 4 vCPUs (Intel Xeon).", "r²SCAN single point with force-theorem magnetic anisotropy, continued from the converged state, 2 runs (10 atoms, 216 k-points, spin-polarised): 13 min (1,728-point k-mesh for the non-self-consistent bands) and 20 min (5,832-point k-mesh for the non-self-consistent bands) on 4 vCPUs (Intel Xeon).", "Together these used 2.3 vCPU-hours."]}}